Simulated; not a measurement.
{"formula": "CsAcPdO3", "space_group": "C2/m", "property": "refractive index and optical absorption", "method": {"name": "r²SCAN by independent particles, moved to HSE06's gap, without excitons, local fields, phonons or spin–orbit coupling", "program": "dft", "known_error": "In our tests on 54 crystals with direct gaps over 1.2 eV, it missed the refractive index measured below the gap by 3% on average, while Abbe numbers were about a quarter too high, and absorption near the edge was often only half the measured."}, "notes": ["The onsets share the error of HSE06's gap. We have no test on such crystals, and in our tests on nine compounds of Pd, Pt or Ir without moments, none an oxide, fluoride or chloride, HSE06 missed the measured gap by 0.3 eV on average, either way.", "Coordinates of k are in the reciprocal axes of the conventional cell."], "caution": "Some of these results are doubtful; see the notes after them.", "structure": {"cell": {"a": 13.957, "b": 4.062, "c": 8.294, "beta": 105.17}, "sites": [["Cs", "4i", 0.139, 0, 0.0625], ["Pd", "4i", 0.4906, 0, 0.7073], ["Ac", "4i", 0.1494, 0, 0.5796], ["O", "4i", 0.0086, 0, 0.3204], ["O", "4i", 0.3361, 0, 0.6229], ["O", "4i", 0.3577, 0, 0.2326]], "relaxed_in": "r²SCAN", "starting_structure": "a calculated one from the Alexandria database"}, "values": {"refractive_index_at_long_wavelengths": 2.15, "electronic_permittivity": 4.61, "refractive_index_at_589_nm": 2.25, "refractive_index_at_589_nm_by_polarisation": {"along c": 2.03, "perpendicular to the bc plane": 2.3, "along b": 2.41}, "birefringence_at_long_wavelengths": 0.27, "birefringence_at_589_nm": 0.381, "abbe_number": null, "onset_of_direct_absorption_at_1_per_μm_eV": 3.06, "onset_above_band_gap_eV": 1.17, "onset_of_direct_absorption_at_10_per_μm_eV": 3.35, "direct_absorption_at_589_nm_per_μm": 0, "efficiency_of_an_ideal_solar_cell_0.5_μm_thick_by_direct_absorption_percent": 2.9}, "ground_state": {"method": "r²SCAN", "program": "dft", "energy_above_hull_meV_per_atom": 0, "magnetic_order": "none"}, "notes_on_the_results": {"notes": ["Every transition is moved up by 1.36 eV, which makes the least direct gap 2.43 eV, as in HSE06. The band gap in HSE06 is 1.89 eV, and without phonons nothing is absorbed between the two.", "The transition across r²SCAN's least direct gap, at the zone-boundary point k = (1, 0, 0), is forbidden or nearly so: its Kane energy 2|p|²/m is under 0.01 eV. The first transition at that point whose mean Kane energy is 1 eV or more lies 1.30 eV higher.", "Direct absorption that is under 1 per μm, but can still matter in a thick piece, begins at the least direct gap of 2.43 eV.", "Some polarisation reaches 1 per μm at 3.04 eV, and at 3.33 eV all of them do, a spread of 0.29 eV. The first polarisation lies along b and the last nearly perpendicular to the ab plane, 90° apart.", "Up to 9 eV, the mean ε₂, smoothed by 0.1 eV, has peaks of 3.1 at 3.9 eV, 3.3 at 4.7 eV and 6.0 at 6.6 eV.", "The mean index rises by 0.1039 from 656 to 486 nm, for an Abbe number of 12.1, which doesn't count, since the crystal absorbs at or near those wavelengths.", "Sunlight (AM1.5G) offers 17.3 mA/cm² above the band gap of 1.89 eV, of which a film 500 nm thick on a mirror, with no reflection at its front, absorbs 2.1 by direct transitions. With only the radiative loss of a perfect absorber with that gap, a film's efficiency would be 2.9%. With so indirect a gap a real film also absorbs with a phonon's help, as silicon does, and could be far more efficient. That is as uncertain as the absorption near the edge.", "The shift exceeds the gap that it corrects, so the strength of the absorption near the edge is uncertain.", "The remaining notes are on the crystal's structure and ground state.", "In r²SCAN, a gap as narrow as this crystal's is often half the real one, or less."]}, "run_times": {"this_property": ["HSE06 single point with band energies (12 atoms, 80 k-points, bands at 4 k-points): 25 s on 32 vCPUs (AMD EPYC).", "r²SCAN single point with independent-particle optics, 2 runs (12 atoms, 144 k-points): 74 s (1 k-point for the optics, 51 empty bands) and 34 min (79 empty bands, k·p interpolation between the k-points) on 4 vCPUs (Intel Xeon).", "Together these used 2.6 vCPU-hours."]}}